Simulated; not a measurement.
{"material": "amorphous Ba₀.₉Mg₀.₁O₁ on GaN", "family": "amorphous insulators on GaN and silicon carbide", "design": {"channel": "GaN", "host": "Ba", "guest": "Mg", "share": 0.1, "nitrogen": 0}, "what": "one periodic stack of amorphous Ba₀.₉Mg₀.₁O₁ and GaN(0001), with two interfaces", "formula": "Ba44Ga120Mg5H18N120O58", "method": "Quenched from the melt with the learned potential PET-MAD, and partly relaxed in r²SCAN with the channel's inner planes held. The barriers use this stack's line-up, HSE06 edges for the channel, and dielectric-dependent PBE0 edges for the vibrating glass. The channel is two mirrored halves, whose backs are capped with hydrogen and face each other across a gap.", "check_against_measurements": {"summary": "Barriers for holes were compared with 18 photoemission values from three groups, mostly of simple oxides on GaN. A change of insulator within one group's values was 0.63 eV off, against 1.03 eV for predicting no change, but among the metal oxides alone it was hardly better than predicting no change. Barriers for electrons failed the same check (1.6 eV off, no better than no change), and oxynitrides, the interface's own dipole and the other properties are unchecked.", "properties": {"barrier for holes": {"bar": "missed, with an error in a change of 0.63 eV, where 0.5 was allowed and predicting no change gives 1.03", "least_change_taken_as_resolved": "0.65 eV"}}, "failed": {"barrier for electrons": "an error in a change of 1.63 eV, against a bar of 0.50 and 1.60 for predicting no change"}}, "caveats": ["The hybrid's gaps of these glasses can miss those of real films by about 2 eV either way. Silica's is 9.9 eV against a measured 8.9 (Afanas'ev and Stesmans, 2000), and MgO's barriers on GaN are 2.3 eV for holes and 0.1 for electrons, against a measured 1.2 and 2.8 (Supardan and colleagues, 2019)."], "caution": "Some of these results are doubtful; see the notes after them.", "quench_ps": 13.8, "barriers_ev": {"electrons": 0.931, "holes": -0.28}, "r2scan_gap_at_one_k_point_ev": 0.845, "largest_force_left_ev_angstrom": 0.231, "structure_from_learned_potential": {"lattice_angstrom": [[9.567, 5.524, 0.0], [-9.567, 5.524, 0.0], [0.0, 0.0, 62.587]], "sites_fractional": [["Ga", 0.0059, 0.5096, 0.45], ["Ga", 0.1697, 0.8377, 0.4503], ["Ga", 0.981, 0.9852, 0.4464], ["Ga", 0.1559, 0.3232, 0.4503], ["Ga", 0.3403, 0.6742, 0.4501], ["Ga", 0.3413, 0.1703, 0.4499], ["Ga", 0.5063, 0.5065, 0.4496], ["Ga", 0.6903, 0.8493, 0.4491], ["Ga", 0.5248, 0.0045, 0.4473], ["Ga", 0.6702, 0.3385, 0.4492], ["Ga", 0.8347, 0.6698, 0.439], ["Ga", 0.816, 0.1582, 0.4462], ["N", 0.1725, 0.6727, 0.4389], ["N", 0.3453, 0.0015, 0.4403], ["N", 0.1622, 0.1565, 0.44], ["N", 0.3301, 0.4966, 0.4405], ["N", 0.5117, 0.8323, 0.4384], ["N", 0.5033, 0.3395, 0.4386], ["N", 0.6675, 0.6726, 0.4375], ["N", 0.8362, 0.0099, 0.435], ["N", 0.6658, 0.179, 0.4358], ["N", 0.8367, 0.5025, 0.4378], ["N", 0.0054, 0.8349, 0.4364], ["N", 0.9924, 0.3325, 0.4397], ["Ga", 0.1677, 0.6677, 0.4076], ["Ga", 0.3353, 0.0005, 0.4078], ["Ga", 0.167, 0.1662, 0.4077], ["Ga", 0.3324, 0.4995, 0.4081], ["Ga", 0.5008, 0.8325, 0.4071], ["Ga", 0.5006, 0.334, 0.4074], ["Ga", 0.6625, 0.6671, 0.4059], ["Ga", 0.833, 0.0007, 0.4051], ["Ga", 0.6661, 0.1681, 0.4056], ["Ga", 0.8336, 0.4959, 0.4061], ["Ga", 0.0045, 0.8367, 0.4053], ["Ga", 0.9994, 0.3334, 0.4076], ["N", 0.0, 0.5, 0.3966], ["N", 0.1667, 0.8333, 0.3966], ["N", 0.0, 0.0, 0.3966], ["N", 0.1667, 0.3333, 0.3966], ["N", 0.3333, 0.6667, 0.3966], ["N", 0.3333, 0.1667, 0.3966], ["N", 0.5, 0.5, 0.3966], ["N", 0.6667, 0.8333, 0.3966], ["N", 0.5, 0.0, 0.3966], ["N", 0.6667, 0.3333, 0.3966], ["N", 0.8333, 0.6667, 0.3966], ["N", 0.8333, 0.1667, 0.3966], ["Ga", 0.0, 0.5, 0.3653], ["Ga", 0.1667, 0.8333, 0.3653], ["Ga", 0.0, 0.0, 0.3653], ["Ga", 0.1667, 0.3333, 0.3653], ["Ga", 0.3333, 0.6667, 0.3653], ["Ga", 0.3333, 0.1667, 0.3653], ["Ga", 0.5, 0.5, 0.3653], ["Ga", 0.6667, 0.8333, 0.3653], ["Ga", 0.5, 0.0, 0.3653], ["Ga", 0.6667, 0.3333, 0.3653], ["Ga", 0.8333, 0.6667, 0.3653], ["Ga", 0.8333, 0.1667, 0.3653], ["N", 0.1667, 0.6667, 0.3551], ["N", 0.3333, 1.0, 0.3551], ["N", 0.1667, 0.1667, 0.3551], ["N", 0.3333, 0.5, 0.3551], ["N", 0.5, 0.8333, 0.3551], ["N", 0.5, 0.3333, 0.3551], ["N", 0.6667, 0.6667, 0.3551], ["N", 0.8333, 1.0, 0.3551], ["N", 0.6667, 0.1667, 0.3551], ["N", 0.8333, 0.5, 0.3551], ["N", 0.0, 0.8333, 0.3551], ["N", 1.0, 0.3333, 0.3551], ["Ga", 0.1667, 0.6667, 0.3238], ["Ga", 0.3333, 1.0, 0.3238], ["Ga", 0.1667, 0.1667, 0.3238], ["Ga", 0.3333, 0.5, 0.3238], ["Ga", 0.5, 0.8333, 0.3238], ["Ga", 0.5, 0.3333, 0.3238], ["Ga", 0.6667, 0.6667, 0.3238], ["Ga", 0.8333, 1.0, 0.3238], ["Ga", 0.6667, 0.1667, 0.3238], ["Ga", 0.8333, 0.5, 0.3238], ["Ga", 0.0, 0.8333, 0.3238], ["Ga", 1.0, 0.3333, 0.3238], ["N", 0.0, 0.5, 0.3136], ["N", 0.1667, 0.8333, 0.3136], ["N", 0.0, 0.0, 0.3136], ["N", 0.1667, 0.3333, 0.3136], ["N", 0.3333, 0.6667, 0.3136], ["N", 0.3333, 0.1667, 0.3136], ["N", 0.5, 0.5, 0.3136], ["N", 0.6667, 0.8333, 0.3136], ["N", 0.5, 0.0, 0.3136], ["N", 0.6667, 0.3333, 0.3136], ["N", 0.8333, 0.6667, 0.3136], ["N", 0.8333, 0.1667, 0.3136], ["Ga", 0.0, 0.5, 0.2823], ["Ga", 0.1667, 0.8333, 0.2823], ["Ga", 0.0, 0.0, 0.2823], ["Ga", 0.1667, 0.3333, 0.2823], ["Ga", 0.3333, 0.6667, 0.2823], ["Ga", 0.3333, 0.1667, 0.2823], ["Ga", 0.5, 0.5, 0.2823], ["Ga", 0.6667, 0.8333, 0.2823], ["Ga", 0.5, 0.0, 0.2823], ["Ga", 0.6667, 0.3333, 0.2823], ["Ga", 0.8333, 0.6667, 0.2823], ["Ga", 0.8333, 0.1667, 0.2823], ["N", 0.1667, 0.6667, 0.2721], ["N", 0.3333, 1.0, 0.2721], ["N", 0.1667, 0.1667, 0.2721], ["N", 0.3333, 0.5, 0.2721], ["N", 0.5, 0.8333, 0.2721], ["N", 0.5, 0.3333, 0.2721], ["N", 0.6667, 0.6667, 0.2721], ["N", 0.8333, 1.0, 0.2721], ["N", 0.6667, 0.1667, 0.2721], ["N", 0.8333, 0.5, 0.2721], ["N", 0.0, 0.8333, 0.2721], ["N", 1.0, 0.3333, 0.2721], ["H", 0.3333, 1.0, 0.2558], ["H", 0.1667, 0.1667, 0.2558], ["H", 0.3333, 0.5, 0.2558], ["H", 0.5, 0.8333, 0.2558], ["H", 0.6667, 0.6667, 0.2558], ["H", 0.6667, 0.1667, 0.2558], ["H", 0.8333, 0.5, 0.2558], ["H", 0.0, 0.8333, 0.2558], ["H", 1.0, 0.3333, 0.2558], ["Ga", 0.9942, 0.4947, 0.996], ["Ga", 0.1836, 0.8313, 0.9977], ["Ga", 0.9988, 0.0027, 0.9996], ["Ga", 0.1665, 0.3336, 0.9989], ["Ga", 0.3452, 0.6671, 0.0009], ["Ga", 0.331, 0.1644, 0.999], ["Ga", 0.4989, 0.5067, 0.0074], ["Ga", 0.6569, 0.8437, 0.0025], ["Ga", 0.5165, 0.0046, 0.0023], ["Ga", 0.6683, 0.3375, 0.9986], ["Ga", 0.8314, 0.6694, 0.9967], ["Ga", 0.8152, 0.1485, 0.0032], ["N", 0.1673, 0.657, 0.0086], ["N", 0.343, 0.0038, 0.0093], ["N", 0.167, 0.1673, 0.0101], ["N", 0.3269, 0.495, 0.0121], ["N", 0.4933, 0.8342, 0.0134], ["N", 0.4988, 0.3363, 0.0098], ["N", 0.6686, 0.676, 0.01], ["N", 0.8339, 0.9938, 0.0123], ["N", 0.6676, 0.1783, 0.0123], ["N", 0.8344, 0.5055, 0.0087], ["N", 0.0074, 0.8341, 0.0074], ["N", 0.9913, 0.3245, 0.0082], ["Ga", 0.1658, 0.665, 0.0404], ["Ga", 0.3337, 0.9998, 0.041], ["Ga", 0.1668, 0.1671, 0.0411], ["Ga", 0.3299, 0.4991, 0.0429], ["Ga", 0.4988, 0.8331, 0.0434], ["Ga", 0.4999, 0.3305, 0.0417], ["Ga", 0.6708, 0.6703, 0.042], ["Ga", 0.8348, 0.9996, 0.0427], ["Ga", 0.6666, 0.1686, 0.0427], ["Ga", 0.8343, 0.501, 0.0402], ["Ga", 0.0015, 0.8333, 0.04], ["Ga", 0.9996, 0.3337, 0.0406], ["N", 0.0, 0.5, 0.0517], ["N", 0.1667, 0.8333, 0.0517], ["N", 0.0, 0.0, 0.0517], ["N", 0.1667, 0.3333, 0.0517], ["N", 0.3333, 0.6667, 0.0517], ["N", 0.3333, 0.1667, 0.0517], ["N", 0.5, 0.5, 0.0517], ["N", 0.6667, 0.8333, 0.0517], ["N", 0.5, 0.0, 0.0517], ["N", 0.6667, 0.3333, 0.0517], ["N", 0.8333, 0.6667, 0.0517], ["N", 0.8333, 0.1667, 0.0517], ["Ga", 0.0, 0.5, 0.083], ["Ga", 0.1667, 0.8333, 0.083], ["Ga", 0.0, 0.0, 0.083], ["Ga", 0.1667, 0.3333, 0.083], ["Ga", 0.3333, 0.6667, 0.083], ["Ga", 0.3333, 0.1667, 0.083], ["Ga", 0.5, 0.5, 0.083], ["Ga", 0.6667, 0.8333, 0.083], ["Ga", 0.5, 0.0, 0.083], ["Ga", 0.6667, 0.3333, 0.083], ["Ga", 0.8333, 0.6667, 0.083], ["Ga", 0.8333, 0.1667, 0.083], ["N", 0.1667, 0.6667, 0.0932], ["N", 0.3333, 1.0, 0.0932], ["N", 0.1667, 0.1667, 0.0932], ["N", 0.3333, 0.5, 0.0932], ["N", 0.5, 0.8333, 0.0932], ["N", 0.5, 0.3333, 0.0932], ["N", 0.6667, 0.6667, 0.0932], ["N", 0.8333, 1.0, 0.0932], ["N", 0.6667, 0.1667, 0.0932], ["N", 0.8333, 0.5, 0.0932], ["N", 0.0, 0.8333, 0.0932], ["N", 1.0, 0.3333, 0.0932], ["Ga", 0.1667, 0.6667, 0.1245], ["Ga", 0.3333, 1.0, 0.1245], ["Ga", 0.1667, 0.1667, 0.1245], ["Ga", 0.3333, 0.5, 0.1245], ["Ga", 0.5, 0.8333, 0.1245], ["Ga", 0.5, 0.3333, 0.1245], ["Ga", 0.6667, 0.6667, 0.1245], ["Ga", 0.8333, 1.0, 0.1245], ["Ga", 0.6667, 0.1667, 0.1245], ["Ga", 0.8333, 0.5, 0.1245], ["Ga", 0.0, 0.8333, 0.1245], ["Ga", 1.0, 0.3333, 0.1245], ["N", 0.0, 0.5, 0.1347], ["N", 0.1667, 0.8333, 0.1347], ["N", 0.0, 0.0, 0.1347], ["N", 0.1667, 0.3333, 0.1347], ["N", 0.3333, 0.6667, 0.1347], ["N", 0.3333, 0.1667, 0.1347], ["N", 0.5, 0.5, 0.1347], ["N", 0.6667, 0.8333, 0.1347], ["N", 0.5, 0.0, 0.1347], ["N", 0.6667, 0.3333, 0.1347], ["N", 0.8333, 0.6667, 0.1347], ["N", 0.8333, 0.1667, 0.1347], ["Ga", 0.0, 0.5, 0.166], ["Ga", 0.1667, 0.8333, 0.166], ["Ga", 0.0, 0.0, 0.166], ["Ga", 0.1667, 0.3333, 0.166], ["Ga", 0.3333, 0.6667, 0.166], ["Ga", 0.3333, 0.1667, 0.166], ["Ga", 0.5, 0.5, 0.166], ["Ga", 0.6667, 0.8333, 0.166], ["Ga", 0.5, 0.0, 0.166], ["Ga", 0.6667, 0.3333, 0.166], ["Ga", 0.8333, 0.6667, 0.166], ["Ga", 0.8333, 0.1667, 0.166], ["N", 0.1667, 0.6667, 0.1762], ["N", 0.3333, 1.0, 0.1762], ["N", 0.1667, 0.1667, 0.1762], ["N", 0.3333, 0.5, 0.1762], ["N", 0.5, 0.8333, 0.1762], ["N", 0.5, 0.3333, 0.1762], ["N", 0.6667, 0.6667, 0.1762], ["N", 0.8333, 1.0, 0.1762], ["N", 0.6667, 0.1667, 0.1762], ["N", 0.8333, 0.5, 0.1762], ["N", 0.0, 0.8333, 0.1762], ["N", 1.0, 0.3333, 0.1762], ["H", 0.3333, 1.0, 0.1925], ["H", 0.1667, 0.1667, 0.1925], ["H", 0.3333, 0.5, 0.1925], ["H", 0.5, 0.8333, 0.1925], ["H", 0.6667, 0.6667, 0.1925], ["H", 0.6667, 0.1667, 0.1925], ["H", 0.8333, 0.5, 0.1925], ["H", 0.0, 0.8333, 0.1925], ["H", 1.0, 0.3333, 0.1925], ["O", 0.1096, 0.1479, 0.9293], ["Ba", 0.8481, 0.6471, 0.4895], ["O", 0.4484, 0.6801, 0.9765], ["O", 0.0778, 0.9908, 0.878], ["O", 0.8477, 0.8871, 0.4705], ["O", 0.9476, 0.7303, 0.9177], ["Ba", 0.8903, 0.0279, 0.7748], ["Ba", 0.9363, 0.6211, 0.6382], ["Ba", 0.1701, 0.0607, 0.6908], ["Mg", 0.5313, 0.3563, 0.4901], ["Ba", 0.5469, 0.928, 0.8995], ["Ba", 0.6493, 0.3566, 0.5995], ["Ba", 0.2866, 0.7881, 0.6673], ["O", 0.4612, 0.7376, 0.9262], ["O", 0.5262, 0.1026, 0.6205], ["O", 0.8625, 0.9558, 0.8088], ["O", 0.7289, 0.8702, 0.6175], ["O", 0.8659, 0.7081, 0.5282], ["O", 0.3141, 0.1729, 0.5883], ["O", 0.6965, 0.1311, 0.5225], ["O", 0.6927, 0.4629, 0.6641], ["Ba", 0.3344, 0.4118, 0.5901], ["O", 0.7808, 0.2692, 0.5759], ["Ba", 0.323, 0.1906, 0.6362], ["O", 0.1953, 0.3581, 0.9698], ["Mg", 0.1607, 0.1799, 0.9588], ["O", 0.7054, 0.8406, 0.5509], ["Ba", 0.4766, 0.0857, 0.9473], ["Ba", 0.7912, 0.7579, 0.5882], ["Ba", 0.0491, 0.4829, 0.5972], ["Ba", 0.7061, 0.881, 0.69], ["O", 0.35, 0.0526, 0.6703], ["Ba", 0.9071, 0.9923, 0.8477], ["O", 0.7978, 0.6687, 0.9679], ["O", 0.6286, 0.627, 0.7072], ["O", 0.5225, 0.3264, 0.9282], ["O", 0.245, 0.3768, 0.5489], ["Ba", 0.7736, 0.1222, 0.6089], ["Ba", 0.9282, 0.987, 0.644], ["Ba", 0.0364, 0.3617, 0.6603], ["Ba", 0.6393, 0.2035, 0.6578], ["O", 0.5515, 0.5294, 0.4788], ["O", 0.363, 0.705, 0.4788], ["O", 0.4942, 0.7326, 0.6676], ["O", 0.9817, 0.4779, 0.9667], ["O", 0.5864, 0.5052, 0.5758], ["O", 0.0455, 0.5893, 0.6746], ["Ba", 0.195, 0.7152, 0.5048], ["Ba", 0.2877, 0.91, 0.6051], ["O", 0.816, 0.1209, 0.6659], ["O", 0.192, 0.238, 0.6672], ["Ba", 0.8987, 0.952, 0.9058], ["O", 0.0431, 0.2094, 0.5953], ["O", 0.133, 0.8548, 0.4783], ["Mg", 0.229, 0.5455, 0.5465], ["Ba", 0.5803, 0.6382, 0.7425], ["Ba", 0.6526, 0.8249, 0.9509], ["Ba", 0.5687, 0.5753, 0.5401], ["Ba", 0.7007, 0.9152, 0.5061], ["O", 0.6862, 0.3409, 0.4786], ["O", 0.7136, 0.0517, 0.9299], ["O", 0.2171, 0.7016, 0.6292], ["O", 0.0278, 0.9548, 0.5655], ["Ba", 0.0573, 0.8698, 0.9502], ["O", 0.6779, 0.0428, 0.4694], ["Ba", 0.487, 0.8785, 0.5536], ["Ba", 0.8006, 0.4945, 0.94], ["O", 0.5216, 0.3302, 0.5208], ["O", 0.4249, 0.4637, 0.6293], ["O", 0.3179, 0.9806, 0.9128], ["O", 0.1175, 0.291, 0.4791], ["Ba", 0.2516, 0.6258, 0.9502], ["Ba", 0.9078, 0.215, 0.9522], ["O", 0.2358, 0.8325, 0.9697], ["O", 0.0008, 0.5314, 0.4789], ["O", 0.6654, 0.0065, 0.9823], ["Ba", 0.0641, 0.7318, 0.5562], ["O", 0.0368, 0.4852, 0.534], ["Ba", 0.7541, 0.3654, 0.5417], ["Ba", 0.3287, 0.4877, 0.4981], ["O", 0.3117, 0.9436, 0.5327], ["O", 0.3903, 0.6758, 0.528], ["Ba", 0.482, 0.4251, 0.9584], ["O", 0.9257, 0.6183, 0.5932], ["Ba", 0.2989, 0.1633, 0.5478], ["Ba", 0.1264, 0.8092, 0.8898], ["Mg", 0.1051, 0.0693, 0.5924], ["Mg", 0.8937, 0.8868, 0.5412], ["Ba", 0.3054, 0.1927, 0.9035], ["O", 0.7471, 0.9476, 0.8766], ["O", 0.101, 0.9667, 0.6189], ["O", 0.9236, 0.8607, 0.6786], ["O", 0.9459, 0.0429, 0.5216], ["Ba", 0.4774, 0.7117, 0.6278], ["Ba", 0.9019, 0.2965, 0.4955], ["Ba", 0.1086, 0.0607, 0.4933], ["O", 0.2599, 0.6722, 0.5717], ["Ba", 0.9652, 0.2024, 0.5538], ["O", 0.9811, 0.0365, 0.9713], ["Ba", 0.4803, 0.0716, 0.5014], ["Ba", 0.8485, 0.6142, 0.6926], ["O", 0.6416, 0.3138, 0.9702], ["Ba", 0.4777, 0.487, 0.6711], ["O", 0.8765, 0.3709, 0.6294], ["O", 0.3154, 0.1624, 0.9697], ["O", 0.3632, 0.1956, 0.4791], ["O", 0.7345, 0.8651, 0.749]]}, "structure_after_r2scan": {"lattice_angstrom": [[9.567, 5.524, 0.0], [-9.567, 5.524, 0.0], [0.0, 0.0, 62.587]], "sites_fractional": [["Ga", 0.003, 0.5072, 0.4501], ["Ga", 0.1693, 0.835, 0.4509], ["Ga", 0.9812, 0.9834, 0.4468], ["Ga", 0.1526, 0.3192, 0.4501], ["Ga", 0.3385, 0.6709, 0.4505], ["Ga", 0.3384, 0.1679, 0.4498], ["Ga", 0.5062, 0.5042, 0.4501], ["Ga", 0.688, 0.8568, 0.4505], ["Ga", 0.5205, 0.0001, 0.4471], ["Ga", 0.6687, 0.336, 0.4492], ["Ga", 0.8332, 0.6712, 0.4409], ["Ga", 0.8176, 0.1559, 0.4459], ["N", 0.1709, 0.6701, 0.439], ["N", 0.3435, 0.9997, 0.4401], ["N", 0.1611, 0.1548, 0.4395], ["N", 0.3288, 0.4932, 0.4406], ["N", 0.5065, 0.8286, 0.4379], ["N", 0.5021, 0.3372, 0.4385], ["N", 0.6659, 0.6739, 0.4382], ["N", 0.8371, 0.0074, 0.4349], ["N", 0.6653, 0.1753, 0.4361], ["N", 0.8342, 0.5027, 0.4379], ["N", 0.006, 0.833, 0.4367], ["N", 0.9911, 0.3315, 0.4393], ["Ga", 0.1678, 0.6677, 0.4079], ["Ga", 0.3349, 0.9999, 0.408], ["Ga", 0.1664, 0.1656, 0.4078], ["Ga", 0.3324, 0.4991, 0.4084], ["Ga", 0.5003, 0.8318, 0.4072], ["Ga", 0.5004, 0.334, 0.4075], ["Ga", 0.6628, 0.6676, 0.4067], ["Ga", 0.8331, 0.0001, 0.4052], ["Ga", 0.666, 0.1678, 0.4059], ["Ga", 0.8335, 0.4973, 0.4065], ["Ga", 0.0037, 0.8356, 0.4058], ["Ga", 0.9993, 0.3334, 0.4076], ["N", 0.0, 0.5, 0.3966], ["N", 0.1667, 0.8333, 0.3966], ["N", 0.0, 0.0, 0.3966], ["N", 0.1667, 0.3333, 0.3966], ["N", 0.3333, 0.6667, 0.3966], ["N", 0.3333, 0.1667, 0.3966], ["N", 0.5, 0.5, 0.3966], ["N", 0.6667, 0.8333, 0.3966], ["N", 0.5, 0.0, 0.3966], ["N", 0.6667, 0.3333, 0.3966], ["N", 0.8333, 0.6667, 0.3966], ["N", 0.8333, 0.1667, 0.3966], ["Ga", 0.0, 0.5, 0.3653], ["Ga", 0.1667, 0.8333, 0.3653], ["Ga", 0.0, 0.0, 0.3653], ["Ga", 0.1667, 0.3333, 0.3653], ["Ga", 0.3333, 0.6667, 0.3653], ["Ga", 0.3333, 0.1667, 0.3653], ["Ga", 0.5, 0.5, 0.3653], ["Ga", 0.6667, 0.8333, 0.3653], ["Ga", 0.5, 0.0, 0.3653], ["Ga", 0.6667, 0.3333, 0.3653], ["Ga", 0.8333, 0.6667, 0.3653], ["Ga", 0.8333, 0.1667, 0.3653], ["N", 0.1667, 0.6667, 0.3551], ["N", 0.3333, 1.0, 0.3551], ["N", 0.1667, 0.1667, 0.3551], ["N", 0.3333, 0.5, 0.3551], ["N", 0.5, 0.8333, 0.3551], ["N", 0.5, 0.3333, 0.3551], ["N", 0.6667, 0.6667, 0.3551], ["N", 0.8333, 1.0, 0.3551], ["N", 0.6667, 0.1667, 0.3551], ["N", 0.8333, 0.5, 0.3551], ["N", 0.0, 0.8333, 0.3551], ["N", 1.0, 0.3333, 0.3551], ["Ga", 0.1667, 0.6667, 0.3238], ["Ga", 0.3333, 1.0, 0.3238], ["Ga", 0.1667, 0.1667, 0.3238], ["Ga", 0.3333, 0.5, 0.3238], ["Ga", 0.5, 0.8333, 0.3238], ["Ga", 0.5, 0.3333, 0.3238], ["Ga", 0.6667, 0.6667, 0.3238], ["Ga", 0.8333, 1.0, 0.3238], ["Ga", 0.6667, 0.1667, 0.3238], ["Ga", 0.8333, 0.5, 0.3238], ["Ga", 0.0, 0.8333, 0.3238], ["Ga", 1.0, 0.3333, 0.3238], ["N", 0.0, 0.5, 0.3136], ["N", 0.1667, 0.8333, 0.3136], ["N", 0.0, 0.0, 0.3136], ["N", 0.1667, 0.3333, 0.3136], ["N", 0.3333, 0.6667, 0.3136], ["N", 0.3333, 0.1667, 0.3136], ["N", 0.5, 0.5, 0.3136], ["N", 0.6667, 0.8333, 0.3136], ["N", 0.5, 0.0, 0.3136], ["N", 0.6667, 0.3333, 0.3136], ["N", 0.8333, 0.6667, 0.3136], ["N", 0.8333, 0.1667, 0.3136], ["Ga", 0.0, 0.5, 0.2823], ["Ga", 0.1667, 0.8333, 0.2823], ["Ga", 0.0, 0.0, 0.2823], ["Ga", 0.1667, 0.3333, 0.2823], ["Ga", 0.3333, 0.6667, 0.2823], ["Ga", 0.3333, 0.1667, 0.2823], ["Ga", 0.5, 0.5, 0.2823], ["Ga", 0.6667, 0.8333, 0.2823], ["Ga", 0.5, 0.0, 0.2823], ["Ga", 0.6667, 0.3333, 0.2823], ["Ga", 0.8333, 0.6667, 0.2823], ["Ga", 0.8333, 0.1667, 0.2823], ["N", 0.1667, 0.6667, 0.2721], ["N", 0.3333, 1.0, 0.2721], ["N", 0.1667, 0.1667, 0.2721], ["N", 0.3333, 0.5, 0.2721], ["N", 0.5, 0.8333, 0.2721], ["N", 0.5, 0.3333, 0.2721], ["N", 0.6667, 0.6667, 0.2721], ["N", 0.8333, 1.0, 0.2721], ["N", 0.6667, 0.1667, 0.2721], ["N", 0.8333, 0.5, 0.2721], ["N", 0.0, 0.8333, 0.2721], ["N", 1.0, 0.3333, 0.2721], ["H", 0.3333, 1.0, 0.2558], ["H", 0.1667, 0.1667, 0.2558], ["H", 0.3333, 0.5, 0.2558], ["H", 0.5, 0.8333, 0.2558], ["H", 0.6667, 0.6667, 0.2558], ["H", 0.6667, 0.1667, 0.2558], ["H", 0.8333, 0.5, 0.2558], ["H", 0.0, 0.8333, 0.2558], ["H", 1.0, 0.3333, 0.2558], ["Ga", 0.9937, 0.4941, 0.9961], ["Ga", 0.182, 0.8306, 0.9974], ["Ga", 0.9978, 0.002, 0.9996], ["Ga", 0.1651, 0.3328, 0.9987], ["Ga", 0.3453, 0.6671, 0.0008], ["Ga", 0.3298, 0.1635, 0.9988], ["Ga", 0.498, 0.5065, 0.0065], ["Ga", 0.6579, 0.8427, 0.0021], ["Ga", 0.5162, 0.0041, 0.0018], ["Ga", 0.6674, 0.3355, 0.9984], ["Ga", 0.8302, 0.6681, 0.9967], ["Ga", 0.8144, 0.1476, 0.0032], ["N", 0.1676, 0.6573, 0.0086], ["N", 0.3422, 0.0027, 0.0092], ["N", 0.1664, 0.167, 0.0101], ["N", 0.3262, 0.4944, 0.0119], ["N", 0.4948, 0.8346, 0.0132], ["N", 0.4983, 0.3357, 0.0095], ["N", 0.668, 0.6749, 0.01], ["N", 0.8335, 0.9935, 0.0124], ["N", 0.6665, 0.1765, 0.0123], ["N", 0.8336, 0.5041, 0.0087], ["N", 0.0065, 0.8332, 0.0074], ["N", 0.9907, 0.3241, 0.0082], ["Ga", 0.1658, 0.6649, 0.0403], ["Ga", 0.3341, 0.9999, 0.0408], ["Ga", 0.1666, 0.167, 0.041], ["Ga", 0.3301, 0.4989, 0.0426], ["Ga", 0.499, 0.8334, 0.0432], ["Ga", 0.4998, 0.3309, 0.0414], ["Ga", 0.6703, 0.67, 0.0418], ["Ga", 0.8345, 0.9993, 0.0427], ["Ga", 0.6662, 0.1684, 0.0426], ["Ga", 0.834, 0.5008, 0.0401], ["Ga", 0.0014, 0.8331, 0.0399], ["Ga", 0.9994, 0.3334, 0.0405], ["N", 0.0, 0.5, 0.0517], ["N", 0.1667, 0.8333, 0.0517], ["N", 0.0, 0.0, 0.0517], ["N", 0.1667, 0.3333, 0.0517], ["N", 0.3333, 0.6667, 0.0517], ["N", 0.3333, 0.1667, 0.0517], ["N", 0.5, 0.5, 0.0517], ["N", 0.6667, 0.8333, 0.0517], ["N", 0.5, 0.0, 0.0517], ["N", 0.6667, 0.3333, 0.0517], ["N", 0.8333, 0.6667, 0.0517], ["N", 0.8333, 0.1667, 0.0517], ["Ga", 0.0, 0.5, 0.083], ["Ga", 0.1667, 0.8333, 0.083], ["Ga", 0.0, 0.0, 0.083], ["Ga", 0.1667, 0.3333, 0.083], ["Ga", 0.3333, 0.6667, 0.083], ["Ga", 0.3333, 0.1667, 0.083], ["Ga", 0.5, 0.5, 0.083], ["Ga", 0.6667, 0.8333, 0.083], ["Ga", 0.5, 0.0, 0.083], ["Ga", 0.6667, 0.3333, 0.083], ["Ga", 0.8333, 0.6667, 0.083], ["Ga", 0.8333, 0.1667, 0.083], ["N", 0.1667, 0.6667, 0.0932], ["N", 0.3333, 1.0, 0.0932], ["N", 0.1667, 0.1667, 0.0932], ["N", 0.3333, 0.5, 0.0932], ["N", 0.5, 0.8333, 0.0932], ["N", 0.5, 0.3333, 0.0932], ["N", 0.6667, 0.6667, 0.0932], ["N", 0.8333, 1.0, 0.0932], ["N", 0.6667, 0.1667, 0.0932], ["N", 0.8333, 0.5, 0.0932], ["N", 0.0, 0.8333, 0.0932], ["N", 1.0, 0.3333, 0.0932], ["Ga", 0.1667, 0.6667, 0.1245], ["Ga", 0.3333, 1.0, 0.1245], ["Ga", 0.1667, 0.1667, 0.1245], ["Ga", 0.3333, 0.5, 0.1245], ["Ga", 0.5, 0.8333, 0.1245], ["Ga", 0.5, 0.3333, 0.1245], ["Ga", 0.6667, 0.6667, 0.1245], ["Ga", 0.8333, 1.0, 0.1245], ["Ga", 0.6667, 0.1667, 0.1245], ["Ga", 0.8333, 0.5, 0.1245], ["Ga", 0.0, 0.8333, 0.1245], ["Ga", 1.0, 0.3333, 0.1245], ["N", 0.0, 0.5, 0.1347], ["N", 0.1667, 0.8333, 0.1347], ["N", 0.0, 0.0, 0.1347], ["N", 0.1667, 0.3333, 0.1347], ["N", 0.3333, 0.6667, 0.1347], ["N", 0.3333, 0.1667, 0.1347], ["N", 0.5, 0.5, 0.1347], ["N", 0.6667, 0.8333, 0.1347], ["N", 0.5, 0.0, 0.1347], ["N", 0.6667, 0.3333, 0.1347], ["N", 0.8333, 0.6667, 0.1347], ["N", 0.8333, 0.1667, 0.1347], ["Ga", 0.0, 0.5, 0.166], ["Ga", 0.1667, 0.8333, 0.166], ["Ga", 0.0, 0.0, 0.166], ["Ga", 0.1667, 0.3333, 0.166], ["Ga", 0.3333, 0.6667, 0.166], ["Ga", 0.3333, 0.1667, 0.166], ["Ga", 0.5, 0.5, 0.166], ["Ga", 0.6667, 0.8333, 0.166], ["Ga", 0.5, 0.0, 0.166], ["Ga", 0.6667, 0.3333, 0.166], ["Ga", 0.8333, 0.6667, 0.166], ["Ga", 0.8333, 0.1667, 0.166], ["N", 0.1667, 0.6667, 0.1762], ["N", 0.3333, 1.0, 0.1762], ["N", 0.1667, 0.1667, 0.1762], ["N", 0.3333, 0.5, 0.1762], ["N", 0.5, 0.8333, 0.1762], ["N", 0.5, 0.3333, 0.1762], ["N", 0.6667, 0.6667, 0.1762], ["N", 0.8333, 1.0, 0.1762], ["N", 0.6667, 0.1667, 0.1762], ["N", 0.8333, 0.5, 0.1762], ["N", 0.0, 0.8333, 0.1762], ["N", 1.0, 0.3333, 0.1762], ["H", 0.3333, 1.0, 0.1925], ["H", 0.1667, 0.1667, 0.1925], ["H", 0.3333, 0.5, 0.1925], ["H", 0.5, 0.8333, 0.1925], ["H", 0.6667, 0.6667, 0.1925], ["H", 0.6667, 0.1667, 0.1925], ["H", 0.8333, 0.5, 0.1925], ["H", 0.0, 0.8333, 0.1925], ["H", 1.0, 0.3333, 0.1925], ["O", 0.1073, 0.1375, 0.9289], ["Ba", 0.8417, 0.6359, 0.4914], ["O", 0.448, 0.6787, 0.9764], ["O", 0.0728, 0.9793, 0.8783], ["O", 0.8535, 0.8842, 0.4705], ["O", 0.9396, 0.7236, 0.9177], ["Ba", 0.8023, 0.986, 0.7739], ["Ba", 0.8699, 0.5382, 0.6422], ["Ba", 0.1193, 0.9918, 0.6913], ["Mg", 0.5263, 0.3418, 0.4905], ["Ba", 0.5379, 0.9165, 0.8987], ["Ba", 0.5977, 0.289, 0.5997], ["Ba", 0.2277, 0.7165, 0.6703], ["O", 0.4544, 0.7243, 0.9259], ["O", 0.4845, 0.0475, 0.6214], ["O", 0.8292, 0.946, 0.8086], ["O", 0.6849, 0.8164, 0.6178], ["O", 0.8394, 0.658, 0.5304], ["O", 0.2782, 0.1317, 0.5901], ["O", 0.6886, 0.1072, 0.5211], ["O", 0.6374, 0.3965, 0.6659], ["Ba", 0.3021, 0.3734, 0.5905], ["O", 0.7138, 0.1911, 0.5749], ["Ba", 0.2732, 0.148, 0.638], ["O", 0.1919, 0.3556, 0.9695], ["Mg", 0.1556, 0.1764, 0.9585], ["O", 0.6788, 0.7996, 0.5507], ["Ba", 0.4702, 0.0807, 0.9463], ["Ba", 0.7607, 0.7052, 0.5899], ["Ba", 0.0292, 0.4433, 0.603], ["Ba", 0.657, 0.8208, 0.6944], ["O", 0.2934, 0.9823, 0.6697], ["Ba", 0.8811, 0.9564, 0.8458], ["O", 0.7947, 0.6659, 0.9679], ["O", 0.5653, 0.5514, 0.7113], ["O", 0.5144, 0.3164, 0.9277], ["O", 0.2191, 0.3314, 0.548], ["Ba", 0.7378, 0.0718, 0.6088], ["Ba", 0.8678, 0.916, 0.6467], ["Ba", 0.9731, 0.2847, 0.6658], ["Ba", 0.5807, 0.1307, 0.6593], ["O", 0.549, 0.5183, 0.4793], ["O", 0.3604, 0.6957, 0.4792], ["O", 0.4451, 0.6757, 0.671], ["O", 0.9808, 0.4773, 0.9668], ["O", 0.5531, 0.4563, 0.5764], ["O", 0.9833, 0.5166, 0.6779], ["Ba", 0.185, 0.6956, 0.5063], ["Ba", 0.2388, 0.864, 0.61], ["O", 0.7581, 0.0463, 0.6708], ["O", 0.1474, 0.1847, 0.6705], ["Ba", 0.8914, 0.9477, 0.9049], ["O", 0.0074, 0.1715, 0.5933], ["O", 0.1382, 0.8502, 0.4791], ["Mg", 0.1975, 0.4973, 0.5466], ["Ba", 0.5108, 0.5744, 0.7447], ["Ba", 0.6486, 0.817, 0.9501], ["Ba", 0.5373, 0.5313, 0.5411], ["Ba", 0.6863, 0.8924, 0.5077], ["O", 0.6826, 0.3316, 0.4784], ["O", 0.7107, 0.042, 0.929], ["O", 0.1716, 0.6442, 0.6315], ["O", 0.9983, 0.9029, 0.5675], ["Ba", 0.054, 0.8682, 0.9495], ["O", 0.6771, 0.0204, 0.468], ["Ba", 0.4578, 0.8313, 0.5563], ["Ba", 0.8002, 0.4929, 0.9404], ["O", 0.5043, 0.294, 0.5207], ["O", 0.372, 0.4149, 0.6308], ["O", 0.3112, 0.9702, 0.912], ["O", 0.1052, 0.2786, 0.4784], ["Ba", 0.2469, 0.6213, 0.9503], ["Ba", 0.8936, 0.2048, 0.9528], ["O", 0.2318, 0.8306, 0.9694], ["O", 0.9943, 0.5252, 0.4787], ["O", 0.6695, 0.0088, 0.9816], ["Ba", 0.0339, 0.6776, 0.5592], ["O", 0.0114, 0.4476, 0.533], ["Ba", 0.7268, 0.3301, 0.5434], ["Ba", 0.3198, 0.472, 0.4977], ["O", 0.2983, 0.9086, 0.5343], ["O", 0.3604, 0.6358, 0.5289], ["Ba", 0.4762, 0.4183, 0.9574], ["O", 0.8897, 0.5589, 0.594], ["Ba", 0.2639, 0.1157, 0.5501], ["Ba", 0.1177, 0.7981, 0.8896], ["Mg", 0.0672, 0.0292, 0.5935], ["Mg", 0.8681, 0.8392, 0.5428], ["Ba", 0.2953, 0.1818, 0.9022], ["O", 0.7343, 0.935, 0.8763], ["O", 0.0529, 0.9321, 0.6207], ["O", 0.8672, 0.7898, 0.6815], ["O", 0.9302, 0.9942, 0.5229], ["Ba", 0.4345, 0.6656, 0.6308], ["Ba", 0.8916, 0.2892, 0.4965], ["Ba", 0.1, 0.0506, 0.494], ["O", 0.2257, 0.6127, 0.573], ["Ba", 0.9302, 0.1586, 0.5539], ["O", 0.9777, 0.0329, 0.9712], ["Ba", 0.4594, 0.0517, 0.5036], ["Ba", 0.7864, 0.5429, 0.6957], ["O", 0.642, 0.3078, 0.9699], ["Ba", 0.4226, 0.4295, 0.6736], ["O", 0.8304, 0.3011, 0.6322], ["O", 0.3113, 0.1592, 0.9695], ["O", 0.3557, 0.1884, 0.4787], ["O", 0.6618, 0.8077, 0.7502]]}, "definitions": "The barrier for holes is the channel's valence edge less the insulator's, and that for electrons is the insulator's conduction edge less the channel's. By our own rule, the glass's valence edge passes over one filled level for every 20 anions, which in oxides usually puts it 0.2 to 0.7 eV under the highest, and with nitrogen can put it further. Its conduction edge passes over up to as many empty levels that are spread over fewer than ten atoms.", "notes_on_the_results": {"known_limit": "Against 12 measured cases on GaN and SiC, ten of this method's conduction edges were within about 0.8 eV, as often high as low. MgO's was about 3 eV too low, and that of an oxide of Al and Ti 1.5 eV too high. So a change in the barrier for electrons between insulators was no better than predicting none. "}, "run_times": ["r²SCAN and HSE06 on the channel's crystal (4 atoms): 11 s on 16 vCPUs (Intel Xeon).", "melt, quench and vibrations of the glass with PET-MAD, 6 runs (92 atoms): 1,745 to 1,849 s each on 4 vCPUs (AMD EPYC).", "r²SCAN relaxation of the glass in the DFT code, 6 runs (92 atoms): 129 to 1,121 s each on 16 vCPUs (AMD EPYC, Intel Xeon).", "levels of the glass in the DFT code, once with HSE06 and twice with dielectric-dependent PBE0, 6 runs (92 atoms): 291 to 591 s each on 16 vCPUs (AMD EPYC, Intel Xeon).", "melt and quench of the insulator on the channel with PET-MAD, 10 runs (275 atoms): 968 to 1,641 s each on 16 vCPUs (AMD EPYC).", "r²SCAN relaxation of the stack in the DFT code, 10 runs (365 atoms): 749 to 1,557 s each on 16 vCPUs (AMD EPYC, Intel Xeon)."]}